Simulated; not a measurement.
{"formula": "Tb2GeBr2", "space_group": "P-3m1", "property": "effective masses", "method": {"name": "r²SCAN+rVV10 without spin–orbit coupling or phonons, as the bare bands' conductivity masses, averaged over each edge's carriers at 300 K", "program": "Our DFT code and BoltzTraP2 26.3.1"}, "notes": ["A carrier's mass is the harmonic mean over directions.", "The distance to the next band is the least at one k-point, among the states within 0.1 eV of the edge.", "Real 4f levels, which are left out, can lie within the gap, and then take the place of a band edge.", "Spin–orbit coupling splits a degenerate valence top, and can make the holes' density-of-states mass lighter.", "The remaining notes are on the crystal's structure and ground state.", "Tb is calculated as trivalent, with its 4f electrons held in the core, so their moment and levels are left out. Its PAW file is pslibrary's, regenerated with an added f projector that was set by agreement with VASP."], "caution": "Some of these results are doubtful; see the notes after them.", "values": {"electron_mass_mₑ": 0.29, "electron_masses_by_direction_mₑ": {"in the ab plane": 0.21, "along c": 1.1}, "electron_density_of_states_mass_mₑ": 1.0, "effective_density_of_conduction_states_at_300_K_per_cm3": 2.6e+19, "conduction_bottom_at": "M", "distance_to_the_next_conduction_band_eV": 2.5, "hole_mass_mₑ": 1.1, "hole_masses_by_direction_mₑ": {"in the ab plane": 0.73, "along c": 15}, "hole_density_of_states_mass_mₑ": 2.3, "effective_density_of_valence_states_at_300_K_per_cm3": 9e+19, "valence_top_at": "Γ", "distance_to_the_next_valence_band_eV": 0.0}, "structure": {"cell": {"a": 4.125, "c": 9.795}, "sites": [["Tb", "2d", "1/3", "2/3", 0.1629], ["Ge", "1a", 0, 0, 0], ["Br", "2d", "1/3", "2/3", 0.6587]], "relaxed_in": "r²SCAN+rVV10", "starting_structure": "a calculated one from the Alexandria database"}, "ground_state": {"method": "r²SCAN+rVV10", "program": "our DFT code", "energy_above_hull_meV_per_atom": 0, "magnetic_order_without_4f_moments": "none"}, "notes_on_the_results": {"notes": ["Two bands meet at the valence top, to within 5 meV.", "The gap of these bands, 0.22 eV, is well under HSE06's, 0.40, so a light band's mass is probably too light.", "The remaining notes are on the crystal's structure and ground state.", "In r²SCAN+rVV10, a gap as narrow as this crystal's is often half the real one, or less."], "on_the_method": {"known_error": "These bands' gap is far from HSE06's, which our tests don't cover, and a light band's mass can then be off by a factor of two or more."}}, "run_times": {"this_property": ["Our DFT code, r²SCAN+rVV10 single point with band energies (5 atoms, 243 k-points, bands at 54 k-points): 13 s on 4 vCPUs (Intel Xeon).", "Our DFT code, r²SCAN+rVV10 single point with band energies, 5 runs (5 atoms, 243 k-points): from 5 s (bands at 254 k-points) to 13 s (bands at 320 k-points) on 16 vCPUs (Intel Xeon), summing to 49 s.", "BoltzTraP2, band interpolation and Boltzmann transport (5 atoms, 3 bands, 732 irreducible k-points): 43 s on 4 vCPUs (AMD EPYC).", "Together these used 17 vCPU-minutes."]}}